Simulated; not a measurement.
{"formula": "La5Al2Ge", "space_group": "I4/mcm", "property": "orbital make-up of the electronic states", "method": {"name": "r²SCAN, with Löwdin's projections of the states", "program": "our DFT code", "known_error": "In our tests on 61 crystals, our DFT code and VASP agreed within 0.05 eV on a centre and 1 point on a share nine times in ten, but another choice of orbitals often changes a share by 10 to 60% of itself, and typically moves a centre by 0.1 eV, or by 0.3 for an early metal's d and 0.7 for a metal's p."}, "notes": ["Our DFT code projects the states on free atoms' orbitals, made orthogonal by Löwdin's method, and our own script averages over energy, so counts and shares are approximate."], "caution": "The crystal's structure or ground state is in some doubt; see the notes after the results.", "structure": {"cell": {"a": 8.584, "c": 13.017}, "sites": [["La", "4c", 0, 0, 0], ["La", "16l", 0.1739, 0.6739, 0.1537], ["Al", "8h", 0.3834, 0.8834, 0], ["Ge", "4a", 0, 0, 0.25]], "relaxed_in": "r²SCAN", "starting_structure": "a calculated one from the Alexandria database"}, "values": {"filled_shells": null, "shares_at_the_fermi_level_percent": null}, "ground_state": {"method": "r²SCAN", "program": "our DFT code", "energy_above_hull_meV_per_atom": 36, "magnetic_order": "ferrimagnetic", "kind_of_order_is_decided_in_this_method": false}, "notes_on_the_results": {"notes": ["A run for this analysis departs from the ground state's: a moment differs by 0.22 μB. So one of the two isn't converged, or they are in different states. For that reason its figures, which follow, don't count as the crystal's values. Filled states per atom, of the shells that this analysis covers, with their centre, and in brackets their mean energies around the 10% and the 90% mark: La 5d, 2.2 electrons at −1.38 eV (−4.34 to −0.25); La 4f, 0.1 electrons at −0.90 eV (−2.67 to −0.17); Al 3p, 2.1 electrons at −1.29 eV (−3.35 to −0.37); Ge 4s, 1.4 electrons at −7.81 eV (−8.02 to −7.20); Ge 4p, 3.0 electrons at −1.68 eV (−2.46 to −0.66). Energies are from the Fermi level, and states are counted down to −12 eV, or −17 for La 5d, Al 3p, Ge 4s and Ge 4p. A shell may have gaps between its marks, and a little weight in a distant band can pull either one far out. The d shell of La is wide enough to take in part of its neighbours' states, so its count can be too high. The f shell of La is empty in the free atom, so what is counted in it is mixed in from other states, and depends much on the projection.", "A run for this analysis departs from the ground state's: a moment differs by 0.22 μB. So one of the two isn't converged, or they are in different states. For that reason its figures, which follow, don't count as the crystal's values. States at the Fermi level, per eV and per atom of each element: La 5d 0.894, La 4f 0.088, Al 3p 0.342, Ge 4s 0.010 and Ge 4p 0.181. So the states there are 71% La 5d, 7% La 4f, 11% Al 3p, 3% Ge 4p and 8% in other orbitals. The d shell of La is wide enough to take in part of its neighbours' states, so its share can be too high. The f shell of La is empty in the free atom, so its share depends much on the projection. All the states, of both spins, per eV and atom: 0.789 at the Fermi level. Below it they average 0.809 over 0.3 eV and 0.949 over 1.5 eV, and above it 0.949 and 1.085. Within 1.5 eV of the Fermi level, and averaged over about 0.1 eV, that density is highest (2.00) at the upper end of that range. It is lowest (0.75) at −0.05 eV.", "The remaining notes are on the crystal's structure and ground state.", "The magnetic order is undecided, since the lowest states are too close to rank with confidence. DFT often gives a metal weak moments that the real one lacks, so this one's may not be real."]}, "run_times": {"this_property": ["Our DFT code, r²SCAN single point with density of states, 4 runs (16 atoms, 10×10×10 k-mesh for the density of states, spin-polarised): from 2.1 min (6×6×6 k-mesh) to 4.3 min (8×8×8 k-mesh) on 16 vCPUs (AMD EPYC), summing to 14 min."]}}